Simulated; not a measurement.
{"formula": "V6NiSb", "space_group": "Pm-3", "property": "electric field gradients and quadrupole couplings", "method": {"name": "r²SCAN", "program": "dft", "known_error": "In our tests on 74 crystals, none a known magnet or with a U, 83 quadrupole couplings lay typically 10% from the measured ones, but small ones can be far off, and in four salts with nearly degenerate d orbitals Fe's Mössbauer splittings were mostly 1.6 to 3 times too large."}, "notes": ["The gradients are for atoms at rest. Vzz is the tensor's principal value of largest size. A coupling is the size of eQVzz/h, for the isotope's tabulated quadrupole moment Q (Stone, IAEA, INDC(NDS)-0833, 2021).", "Spin–orbit coupling is left out, which can move the gradients at and beside Sb. In our tests it moved some heavy elements' by next to nothing, and Bi's in Bi₂Se₃ by over half.", "The gradients are those of the magnetic state, whose order, uneven filling of the orbitals or slight distortion can give a site a gradient or an asymmetry that the structure's symmetry forbids. Where it makes a site's atoms differ, the largest is given. An NQR line leaves out the hyperfine field of that order, which would split it.", "The remaining notes are on the crystal's structure and ground state.", "r²SCAN can give a metal moments that are too large, or that the real one lacks, and can choose the wrong order."], "values": {"sites": {"V": {"Vzz_1e21_V_per_m2": -2.48, "asymmetry": 0.17, "Vzz_axis": "along ⟨100⟩", "isotope": "51V", "quadrupole_coupling_size_MHz": 3.12, "highest_NQR_line_MHz": 0.667}, "Ni": {"Vzz_1e21_V_per_m2": 0.0}, "Sb": {"Vzz_1e21_V_per_m2": 0.0}}}, "structure": {"cell": {"a": 4.796}, "sites": [["V", "6f", 0.2359, 0, 0.5], ["Ni", "1a", 0, 0, 0], ["Sb", "1b", 0.5, 0.5, 0.5]], "relaxed_in": "r²SCAN", "starting_structure": "a calculated one from the Open Quantum Materials Database"}, "ground_state": {"method": "r²SCAN", "program": "dft", "energy_above_hull_meV_per_atom": 99, "magnetic_order": "ferromagnetic"}, "notes_on_the_results": {"notes": ["By Löwdin's projections, V's d orbitals hold 4.08 electrons, and dxy + dx²−y² − (dxz + dyz)/2 − dz² is +0.12, with z along the axis of Vzz. These counts move charge from anions to cations, so they compare only between sites with like neighbours, and to about 0.03 electron. A positive imbalance makes Vzz more positive, but uneven p orbitals, which aren't counted, often outweigh it."]}, "run_times": {"this_property": ["r²SCAN single point with electric field gradients, 2 runs (8 atoms, spin-polarised): 26 s (3,456 k-points) and 44 s (13×13×13 k-mesh) on 16 vCPUs.", "r²SCAN single point (8 atoms, 864 k-points, spin-polarised): 57 s on 4 vCPUs (Intel Xeon).", "Together these used 22 vCPU-minutes."]}}